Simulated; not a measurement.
{"formula": "TiNb3Ga2N2", "space_group": "P3m1", "property": "Bader charges", "method": {"name": "r²SCAN, with Bader's analysis of the density", "program": "our DFT code", "known_error": "In our tests on over 100 crystals, our DFT code's and VASP's mean charges of an element differed by 0.01 e in the median, and by about 0.3 e at most, in perchlorates, where our DFT code's match a calculation with all the electrons."}, "notes": ["Sites are numbered by element in the order of the structure's list, and are given only where an element's atoms differ by 0.05 e or more.", "A Bader charge is not an oxidation state: in a salt it's usually smaller, and in an alloy it also counts how the atoms share the space.", "Our own script averages the atoms' charges, and gives any maximum of the density on a bond between two like atoms of a non-metal or metalloid to those atoms.", "Electrons between the atoms, as in an electride, count as an atom's unless the density has a maximum there."], "values": {"mean_charges_e": {"Ti": 1.47, "Nb": 1.11, "Ga": -0.66, "N": -1.74}, "charges_of_unlike_sites_e": {"Ga1": -0.56, "Ga2": -0.76, "N1": -1.69, "N2": -1.79}, "mean_basin_volumes_Å3": {"Ti": 9.6, "Nb": 14.1, "Ga": 18.3, "N": 10.3}}, "structure": {"cell": {"a": 3.001, "c": 13.968}, "sites": [["Ti", "1a", 0, 0, 0], ["Nb", "1a", 0, 0, 0.3128], ["Nb", "1b", "1/3", "2/3", 0.5074], ["Nb", "1b", "1/3", "2/3", 0.8248], ["Ga", "1a", 0, 0, 0.6656], ["Ga", "1b", "1/3", "2/3", 0.1541], ["N", "1c", "2/3", "1/3", 0.4103], ["N", "1c", "2/3", "1/3", 0.9207]], "relaxed_in": "r²SCAN", "starting_structure": "a calculated one from the Open Quantum Materials Database"}, "ground_state": {"method": "r²SCAN", "program": "our DFT code", "energy_above_hull_meV_per_atom": 100, "magnetic_order": "none"}, "run_times": {"this_property": ["Our DFT code, r²SCAN single point with Bader charges (8 atoms, 972 k-points): 38 s on 4 vCPUs (Intel Xeon)."]}}